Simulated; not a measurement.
{"formula": "C5H5AgO4", "space_group": "C2/c", "property": "effective masses", "method": {"name": "r²SCAN+rVV10 without spin–orbit coupling or phonons, as the bare bands' conductivity masses, averaged over each edge's carriers at 300 K", "program": "The DFT code and BoltzTraP2 26.3.1", "known_error": "In our tests against HSE06 with spin–orbit coupling, r²SCAN's mean masses were 8% off for the electrons of 12 semiconductors and 13% off for the holes of nine, which were mostly too light."}, "notes": ["The layers lie in the bc plane.", "A carrier's mass is the harmonic mean over directions.", "The distance to the next band is the least at one k-point, among the states within 0.1 eV of the edge.", "Values are capped at 50 mₑ. A heavier mass is only rough, and the interpolation's noise can make it far too light.", "Coordinates of k are in the reciprocal axes of the conventional cell.", "The remaining notes are on the crystal's structure and ground state.", "r²SCAN+rVV10 puts Cu's and Ag's filled d levels too high, so such a compound's gap is typically 0.6 to 1.1 eV too narrow, and can close."], "values": {"electron_mass_mₑ": 2.8, "electron_masses_by_direction_mₑ": {"along b": 1.3, "at 2° from c": 3.4, "at 2° from the normal to the bc plane": 23}, "electron_mass_within_layers_mₑ": 1.9, "electron_density_of_states_mass_mₑ": 3.2, "effective_density_of_conduction_states_at_300_K_per_cm3": 1.4e+20, "conduction_bottom_at": "Γ", "distance_to_the_next_conduction_band_eV": 0.04, "hole_mass_mₑ": 2.9, "hole_masses_by_direction_mₑ": {"along b": 0.99, "along c": "over 50", "normal to the bc plane": "over 50"}, "hole_mass_within_layers_mₑ": 2.0, "hole_density_of_states_mass_mₑ": 8.4, "effective_density_of_valence_states_at_300_K_per_cm3": 6.1e+20, "valence_top_at": "zone-boundary point k = (0.5, 0.5, 0)", "distance_to_the_next_valence_band_eV": 0.0}, "structure": {"cell": {"a": 23.092, "b": 5.409, "c": 9.851, "beta": 104.58}, "sites": [["Ag", "8f", 0.0186, 0.2044, 0.4427], ["H", "8f", 0.0821, 0.4076, 0.2383], ["H", "8f", 0.1651, 0.4587, 0.982], ["H", "8f", 0.1878, 0.39, 0.3436], ["H", "8f", 0.1946, 0.06, 0.9118], ["H", "8f", 0.2444, 0.2377, 0.8403], ["C", "8f", 0.065, 0.2557, 0.8433], ["C", "8f", 0.1038, 0.4169, 0.7744], ["C", "8f", 0.1667, 0.4443, 0.8728], ["C", "8f", 0.1622, 0.1384, 0.6954], ["C", "8f", 0.1976, 0.2103, 0.8399], ["O", "8f", 0.0361, 0.3662, 0.9186], ["O", "8f", 0.0667, 0.0276, 0.8245], ["O", "8f", 0.1137, 0.2879, 0.654], ["O", "8f", 0.1723, -0.0216, 0.6194]], "relaxed_in": "r²SCAN+rVV10", "starting_structure": "a measured one from the Crystallography Open Database"}, "ground_state": {"method": "r²SCAN+rVV10", "program": "dft", "energy_above_hull_meV_per_atom": 204, "magnetic_order": "none"}, "notes_on_the_results": {"notes": ["Holes, whose edge lies at the zone-boundary point k = (0.5, 0.5, 0): 0.99 mₑ along b, 190 along c and 82000 normal to the bc plane, with a harmonic mean of 2.95. Within the layers the mass runs from 0.99 mₑ along b to 190 along c, with a harmonic mean of 1.96, or 1.94 with the heavier counted as 50. Their density-of-states mass, with all bands and valleys, is 8.40 mₑ. At the edge's own wavevector, the next band lies 0.02 eV lower. Among the states within 0.1 eV of the edge, that vertical distance falls to zero.", "The remaining notes are on the crystal's structure and ground state.", "Its volume ends 7% smaller than in the measured structure from which it began. The calculation leaves out thermal and zero-point expansion."]}, "run_times": {"this_property": ["r²SCAN+rVV10 single point with band energies, 5 runs (60 atoms, 25 k-points): from 19 s (bands at 36 k-points) to 70 s (bands at 320 k-points) on 16 vCPUs (AMD EPYC), summing to 4.0 min.", "BoltzTraP2, band interpolation and Boltzmann transport (60 atoms, 5 bands, 254 irreducible k-points): 3 s on 4 vCPUs (AMD EPYC).", "Together these used 64 vCPU-minutes."]}}